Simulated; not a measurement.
{"formula": "ZnP2O6", "space_group": "C2/c", "property": "effective masses", "method": {"name": "r²SCAN without spin–orbit coupling or phonons, as the bare bands' conductivity masses, averaged over each edge's carriers at 300 K", "program": "The DFT code and BoltzTraP2 26.3.1"}, "notes": ["A carrier's mass is the harmonic mean over directions.", "The distance to the next band is the least at one k-point, among the states within 0.1 eV of the edge.", "Coordinates of k are in the reciprocal axes of the conventional cell.", "The remaining notes are on the crystal's structure and ground state.", "The gap in r²SCAN is typically 20 to 30% too narrow, by our tests."], "caution": "Some of these results are doubtful; see the notes after them.", "values": {"electron_mass_mₑ": 0.48, "electron_masses_by_direction_mₑ": {"at 8° from the normal to the bc plane": 0.47, "along b": 0.47, "at 8° from c": 0.49}, "electron_density_of_states_mass_mₑ": 0.47, "effective_density_of_conduction_states_at_300_K_per_cm3": 8.2e+18, "conduction_bottom_at": "Γ", "distance_to_the_next_conduction_band_eV": 1.82, "hole_mass_mₑ": 4.7, "hole_masses_by_direction_mₑ": {"at 14° from c": 3.8, "along b": 4.7, "at 14° from the normal to the bc plane": 6.2}, "hole_density_of_states_mass_mₑ": 7.7, "effective_density_of_valence_states_at_300_K_per_cm3": 5.4e+20, "valence_top_at": "near k = (0.63, 0, −0.05)", "distance_to_the_next_valence_band_eV": 0.0}, "structure": {"cell": {"a": 9.752, "b": 8.875, "c": 4.982, "beta": 108.43}, "sites": [["Zn", "4e", 0, 0.1171, 0.25], ["P", "8f", 0.2132, 0.4102, 0.2412], ["O", "8f", 0.125, 0.0733, 0.6577], ["O", "8f", 0.148, 0.494, 0.4585], ["O", "8f", 0.1496, 0.2571, 0.1912]], "relaxed_in": "r²SCAN", "starting_structure": "a measured one from the Crystallography Open Database"}, "ground_state": {"method": "r²SCAN", "program": "dft", "energy_above_hull_meV_per_atom": 0, "magnetic_order": "none"}, "notes_on_the_results": {"on_the_method": {"known_error": "We have no test on bands as narrow as its holes', whose masses depend strongly on the functional, and whose real carriers often hop as small polarons, while in our tests the electrons' masses of 12 semiconductors were 8% off HSE06's."}}, "run_times": {"this_property": ["r²SCAN single point with band energies, 5 runs (18 atoms, 48 k-points): from 10 s (bands at 84 k-points) to 32 s (bands at 320 k-points) on 16 vCPUs (Intel Xeon), summing to 97 s.", "r²SCAN single point with band energies (18 atoms, 48 k-points, bands at 1 k-point): 5 s on 4 vCPUs (AMD EPYC).", "BoltzTraP2, band interpolation and Boltzmann transport (18 atoms, 6 bands, 602 irreducible k-points): 8 s on 4 vCPUs (Intel Xeon).", "Together these used 27 vCPU-minutes."]}}